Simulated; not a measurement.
{"formula": "Mg2Nb2O7", "space_group": "C2/m", "property": "Seebeck coefficient against doping and temperature", "of": {"carriers": "electrons"}, "method": {"name": "Boltzmann equation at a constant relaxation time, on HSE06's bands with spin–orbit coupling, as our own script fitted them to its levels and r²SCAN's", "program": "The DFT code and BoltzTraP2 26.3.1"}, "notes": ["BoltzTraP2 interpolated the bands from 171 k-points that symmetry leaves distinct, and misses further points near the edges by about 1 meV.", "Each mass is that of one parabolic band with as many electrons and the same conductivity or Seebeck coefficient.", "The values without an axis are for grains of all orientations side by side. In so low a symmetry the axes are the conductivity's principal ones, which are found anew at each doping and temperature.", "While one sign of carrier conducts, the coefficient depends on how the relaxation time changes with energy, and not on its length. The second set of values has scattering in proportion to the density of states, which in doped crystals missed measurements by more, nearly always falling short, and sometimes had the wrong sign.", "The highest power factor is sought among the dopings of 10¹⁷ to 10²¹ per cm³ that give the coefficient the carriers' own sign, and leave the Fermi level within 0.5 eV of the gap.", "Doping only moves the Fermi level in the static crystal's bands, which is crude at 10²¹ per cm³. Phonon drag and polarons are left out, and whether the crystal can be so doped or so heated isn't calculated.", "The remaining notes are on the crystal's structure and ground state.", "In a wide-gap oxide of Ti, V, Nb, Ta, Mo or W, the gap in r²SCAN is typically 0 to 15% below the measured edge of absorption, by our tests."], "caution": "Some of these results are doubtful; see the notes after them.", "values": {"net_doping_per_cm3": [1e+18, 1e+19, 1e+20, 1e+21], "seebeck_coefficient_microvolt_per_K": {"300 K": [-599, -402, -212, -69], "600 K": [-693, -495, -300, -124], "900 K": [-749, -550, -353, -166]}, "seebeck_coefficient_with_scattering_by_density_of_states_microvolt_per_K": {"300 K": [-540, -343, -158, -18], "600 K": [-628, -430, -235, -57], "900 K": [-684, -486, -288, -100]}, "seebeck_coefficient_by_axis_microvolt_per_K": {"best conducting": {"300 K": [-602, -405, -215, -75], "600 K": [-700, -502, -306, -131], "900 K": [-756, -558, -361, -174]}, "second": {"300 K": [-593, -396, -205, -61], "600 K": [-684, -486, -290, -115], "900 K": [-738, -540, -343, -155]}, "third": {"300 K": [-600, -402, -212, -64], "600 K": [-687, -489, -293, -113], "900 K": [-739, -541, -344, -155]}}, "conductivity_over_relaxation_time_1e18_per_ohm_m_s": {"300 K": [0.013, 0.13, 1.3, 9.9], "600 K": [0.01, 0.1, 0.98, 7.8], "900 K": [0.0072, 0.072, 0.7, 5.8]}, "conductivity_over_relaxation_time_by_axis_1e18_per_ohm_m_s": {"best conducting": {"300 K": [0.021, 0.21, 2.1, 17], "600 K": [0.017, 0.17, 1.7, 14], "900 K": [0.013, 0.13, 1.2, 11]}, "second": {"300 K": [0.012, 0.12, 1.1, 8.1], "600 K": [0.0087, 0.086, 0.84, 6.3], "900 K": [0.0059, 0.059, 0.57, 4.6]}, "third": {"300 K": [0.0056, 0.056, 0.55, 4.3], "600 K": [0.0043, 0.043, 0.42, 3.2], "900 K": [0.003, 0.03, 0.29, 2.3]}}, "fermi_level_above_the_conduction_band_bottom_eV": {"300 K": [-0.12, -0.06, 0.01, 0.13], "600 K": [-0.3, -0.18, -0.05, 0.1], "900 K": [-0.51, -0.33, -0.15, 0.05]}, "conductivity_mass_in_electron_masses": {"300 K": [2.2, 2.2, 2.2, 2.8], "600 K": [2.8, 2.8, 2.9, 3.6], "900 K": [3.9, 3.9, 4.0, 4.8]}, "seebeck_mass_in_electron_masses": {"300 K": [2.3, 2.3, 2.3, 2.4], "600 K": [2.4, 2.4, 2.4, 2.4], "900 K": [2.4, 2.4, 2.4, 2.4]}, "highest_power_factor_over_relaxation_time_1e10_W_per_m_K2_s": {"300 K": 6.4, "600 K": 13, "900 K": 16}, "doping_at_that_power_factor_per_cm3": {"300 K": 3e+20, "600 K": 5e+20, "900 K": 8e+20}, "seebeck_coefficient_at_that_power_factor_microvolt_per_K": {"300 K": -140, "600 K": -167, "900 K": -184}, "gap_of_these_bands_eV": 4.98}, "structure": {"cell": {"a": 6.596, "b": 8.725, "c": 5.274, "beta": 102.08}, "sites": [["Mg", "4g", 0, 0.3156, 0], ["Nb", "4i", 0.2536, 0, 0.3903], ["O", "2c", 0, 0, 0.5], ["O", "4i", 0.4394, 0, 0.7283], ["O", "8j", 0.2218, 0.1759, 0.1985]], "relaxed_in": "r²SCAN", "starting_structure": "a calculated one from the Alexandria database"}, "ground_state": {"method": "r²SCAN", "program": "dft", "energy_above_hull_meV_per_atom": 65, "magnetic_order": "none"}, "notes_on_the_results": {"notes": ["The bands are r²SCAN's, corrected by a fit to HSE06's own levels at 59 k-points. Near the edges the fit misses a point that is left out of it by about 2 meV, on average.", "The bands have a gap of 4.98 eV, against a gap of 3.90 eV in r²SCAN with spin–orbit coupling.", "Within 0.3 eV of their bottom, the conduction bands have minima at the zone-boundary point k = (0, 1, 0) (one valley) and at a point near k = (0.4, 0.01, −0.25) (2 valleys, 0.26 eV higher). Here k is in the reciprocal axes of the conventional cell. Valleys with a barrier of under 15 meV between them count as one.", "The remaining notes are on the crystal's structure and ground state.", "Another structure of this formula, one built by analogy with a form of Mg₂V₂O₇, in space group P-1, lies 20 meV per atom below the crystal."], "on_the_method": {"known_error": "In our only tests with gaps over 1 eV in r²SCAN, on three oxides and TiCoSb, whose gaps reach 2.2 eV, it fell short of all 14 measured coefficients, typically by a third."}}, "run_times": {"this_property": ["r²SCAN+SOC single point with band energies, 3 runs (11 atoms, 75 k-points): from 8 s (bands at 11 k-points) to 24 s (bands at 122 k-points) on 16 vCPUs (AMD EPYC), summing to 48 s.", "Gaussian-process model of a hybrid's correction to the bands, 3 runs: 2 s each on 4 vCPUs, summing to 6 s.", "HSE06+SOC single point with band energies, 2 runs (11 atoms, 24 k-points, light settings): 78 s (bands at 20 k-points) and 1.8 min (bands at 28 k-points) on 16 vCPUs (AMD EPYC).", "BoltzTraP2, band interpolation and Boltzmann transport (11 atoms, 9 bands, 171 irreducible k-points): 6 s on 4 vCPUs (AMD EPYC).", "BoltzTraP2, band interpolation and search for valleys (11 atoms, 9 bands, 171 irreducible k-points): 2 s on 4 vCPUs (AMD EPYC).", "Together these used 63 vCPU-minutes."]}}